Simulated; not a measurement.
{"step": "CH3CH2CH3* → CH3CHCH3* + H*", "face": "Ni₂Al₃(10-11)", "about": "Part of a network of reactions for the thermal atomic layer deposition of Ni2Al3 on itself. The slab was cut from the crystal at rev-vdW-DF2's lattice (a = 4.023, c = 4.895 Å), and is 8.5 Å thick, with its lowest 56% of atoms held and Al outermost. In rev-vdW-DF2 it had the lowest surface energy of 27 endings of 9 low-index faces that aren't polar, each in its smallest cell, at chemical potentials midway between those of the film's equilibria with its two neighbouring solids. In rev-vdW-DF2's tests of this slab with Cl, CO and an adatom, a finer k-mesh than the energies' moved an energy of adsorption by up to 0.01 eV (0.9%), a wider cell (where the site was the same) by 0.01 eV (0.9%), and more held layers by 0.04 eV (2.9%), where the percentages are of those energies' mean size.", "method": "Plane-wave PAW DFT in our DFT code. rev-vdW-DF2 made the structures and vibrations, from starts that learned potentials proposed, and r²SCAN+rVV10, optB88-vdW and RPBE are single points on those structures. optB88-vdW is close kin to rev-vdW-DF2, so their agreement shows little, and RPBE has no dispersion, so it binds large fragments too weakly. A star marks what is adsorbed. Each fragment is alone in its cell on a clean face, where a film that grows is crowded and rough. Energies are electronic, with no zero-point energy unless they say so. The slab is Al60Ni30, with its lowest 50 atoms held, in a cell of 1.21 nm² by 27.5 Å, with a dipole correction. Its k-mesh is 2×2 shifted for structures and 3×3 for energies, which are extrapolated from a Gaussian smearing of 0.2 eV. Each energy had a search for lower electronic states. rev-vdW-DF2's also tested for a magnet, and the other methods have spin only where it found one. Wavenumbers are with the slab held still, so by the reduced mass the stretch of a bond to one of its atoms is too low, by up to about half where that atom is much the lighter. Reactants and products are each at their lowest found, and apart, from runs that aren't among those timed here. Free molecules and solids were relaxed in rev-vdW-DF2 too, in cells and meshes of their own, and each method has one cutoff for them and the slab. Atoms count as bonded within 1.22 times the sum of their covalent radii plus 0.1 Å, and hollows of different stacking aren't told apart.", "search": "The learned potential PET-MAD began 18 scans and 40 guesses with the bonds half made, and refined the lowest, which it also tried at 24 other places. Another learned potential climbed from 32 copies of the lowest tops. DFT tried 4 of the lowest paths, and a lower one may exist. Moves between sites and conformers are taken to be faster than the step. One calculator jumped between all these structures, which is the likely cause of any warning on its trajectory's energy.", "known_errors": ["Against 15 barriers of small molecules on Ru, Rh, Ir and NiAl, derived from measurements (three are those of functionals that match molecular beams, one of them RPBE), the mean absolute error was 0.41 eV (46% of the mean size) in rev-vdW-DF2, 0.50 (55%) in r²SCAN+rVV10, 0.35 (39%) in optB88-vdW and 0.16 (18%) in RPBE. On average rev-vdW-DF2 put the 7 from the gas 0.56 eV (77%) too low, the 5 splittings on the surface 0.29 eV (31%) too low and the 3 recombinations 0.28 eV (22%) too high. In rev-vdW-DF2, 29 differences between them of over 0.2 eV (0.87 on average) were 58% off, and 86% had the right sign. So rev-vdW-DF2 missed our pass mark (0.2 eV and 25%, with differences under 50% off and 85% right in sign). RPBE met it. Trends between faces are barely tested. No measured case had a halogen, a precursor or a large ligand, or was on Mo or a silicide.", "A random 162 steps were searched again on PET-MAD alone, about three times as hard and from another seed. In rev-vdW-DF2 its top was over 0.1 eV lower (about 14% of a typical barrier) in 24, and that much higher in 11. Only 10 of the lower ones were converged saddles that lead to the products, and those were at most 0.5 eV lower.", "As a test of the program alone, VASP made r²SCAN+rVV10 single points on the same structures for 1099 steps of smaller fragments without spin. Its barriers differed from our DFT code's by a mean 0.004 eV (0.6% of their mean size), and by at most 0.03."], "outcome": "The top is a saddle that was converged on DFT's forces, with a negative curvature along its mode. DFT relaxations from its two sides gave the structures before and after it. Those could stop at 0.05 eV/Å, so either may be a shelf and no true minimum.", "top_above_the_reactants_eV": {"rev-vdW-DF2": 1.03, "r²SCAN+rVV10": 1.08, "optB88-vdW": 1.08, "RPBE": 1.25, "range": "0.22 eV, 20% of their mean size (0.05 eV without RPBE)"}, "top_above_the_free_molecule_eV": {"rev-vdW-DF2": 0.72, "r²SCAN+rVV10": 0.78, "optB88-vdW": 0.71, "RPBE": 1.38, "range": "0.67 eV, 75% of their mean size (0.07 eV without RPBE)", "signs": "agree"}, "reaction_energy_eV": {"rev-vdW-DF2": -0.41, "r²SCAN+rVV10": -0.47, "optB88-vdW": -0.46, "RPBE": -0.14, "range": "0.33 eV, 89% of their mean size (0.06 eV without RPBE)", "signs": "agree"}, "rates": {"about": "By transition-state theory, at kT/h over the highest in free energy of the top and the two sides, with no tunnelling, diffusion or count of equivalent paths. Where two fragments meet, a constant is per site, and is to be multiplied by both coverages. The adsorbate's atoms vibrate harmonically on a rigid slab, with imaginary modes and those under 50 cm⁻¹ raised to that, which understates the entropy of what is loosely bound.", "°C": [200, 300, 400], "forward": {"rev-vdW-DF2_zero_point_change_to_the_top_eV": -0.18, "rev-vdW-DF2_prefactor_over_the_top_at_300_°C_per_s": "3.1e+11", "log10_rate_constant_per_s": {"rev-vdW-DF2": [2.4, 4.1, 5.2], "r²SCAN+rVV10": [1.8, 3.5, 4.8], "optB88-vdW": [1.9, 3.6, 4.8], "RPBE": [0.1, 2.1, 3.5], "range": [2.3, 2.0, 1.7], "range_without_RPBE": [0.6, 0.6, 0.4]}}, "backward": {"rev-vdW-DF2_zero_point_change_to_the_top_eV": -0.03, "rev-vdW-DF2_prefactor_over_the_top_at_300_°C_per_s": "9.6e+12", "log10_rate_constant_per_s": {"rev-vdW-DF2": [-2.1, 0.6, 2.5], "r²SCAN+rVV10": [-3.3, -0.4, 1.6], "optB88-vdW": [-3.1, -0.3, 1.7], "RPBE": [-1.5, 1.0, 2.8], "range": [1.8, 1.4, 1.2], "range_without_RPBE": [1.2, 1.0, 0.9]}}, "from_the_gas": {"about": "Of an ideal gas that is trapped at every collision, and then either leaves or takes this step, on 15 sites a nm².", "collisions_per_site_and_s_at_10_Pa": [12000.0, 11000.0, 10000.0], "log10_chance_per_collision": {"rev-vdW-DF2": [-9.5, -8.3, -7.4], "r²SCAN+rVV10": [-10.1, -8.8, -7.8], "optB88-vdW": [-9.3, -8.2, -7.3], "RPBE": [-16.4, -14.0, -12.3], "range": [7.1, 5.8, 5.0], "range_without_RPBE": [0.8, 0.6, 0.5]}}}, "in_rev-vdW-DF2": {"apart": {"CH3CH2CH3*": "no bond to the slab", "CH3CHCH3*": "C to 1 Al", "H*": "H to 1 Al"}, "along_the_path": {"before": {"eV_against_the_top_on_the_structures_mesh": -1.09, "parting_C5–H6_Å": 1.12, "bonded": "no bond to the slab"}, "top": {"eV_against_the_top_on_the_structures_mesh": 0.0, "parting_C5–H6_Å": 1.53, "bonded": "C to 1 Al; H to 2 Al"}, "after": {"eV_against_the_top_on_the_structures_mesh": -1.24, "parting_C5–H6_Å": 3.22, "bonded": "C to 1 Al; H to 1 Al"}}, "at_the_top": {"bonds_to_the_slab_Å": {"C5–Al(s)": [2.27], "H6–Al(s)": [1.89, 1.93]}, "own_bonds_Å": {"C1–C5": 1.52, "C5–C8": 1.52}, "bader_charge_e": -0.8, "bader_charges_e": {"C1": 0.03, "C5": -0.36, "C8": 0.02}, "work_function_eV": {"clean": 3.87, "with_it": 3.73}, "largest_move_of_a_slab_atom_Å": 0.41, "wavenumbers_cm-1": "1204i 53 66 86 183 186 196 213 367 392 840 847 891 899 956 1086 1093 1158 1245 1255 1343 1362 1411 1424 1431 1436 2805 2896 2912 2955 2961 2975 2979", "structure_Å": "C1 0.00 0.00 3.28; H2 -0.03 -1.00 2.81; H3 -0.42 -0.09 4.29; H4 1.06 0.30 3.37; C5 -0.79 1.02 2.47; H6 0.37 1.29 1.50; H7 -1.83 0.65 2.35; C8 -0.83 2.40 3.11; H9 0.15 2.90 3.05; H10 -1.58 3.06 2.64; H11 -1.10 2.32 4.18; Al(s) -0.96 0.87 0.22; Al(s) 1.77 1.60 0.21"}}, "notes": ["In RPBE the reactant lies above the free molecule at this structure, so that method's rates here mean little.", "No barrier was sought between the gas and its adsorbed state."], "run_times": ["a search for a fragment's poses with the learned potential PET-MAD (101 atoms): 549 s on 16 vCPUs (AMD EPYC).", "a search for a step's saddles with the learned potential PET-MAD (101 atoms): 711 s on 16 vCPUs (AMD EPYC).", "rev-vdW-DF2 search for a saddle and its ends in our DFT code, with the learned potential PET-MAD choosing the steps, 2 runs (101 atoms): 824 to 1,323 s each on 16 vCPUs (AMD EPYC, Intel Xeon).", "rev-vdW-DF2 relaxation of a slab in our DFT code (90 atoms): 31 s on 16 vCPUs (AMD EPYC).", "rev-vdW-DF2 single point on a slab in our DFT code, with a search for lower electronic states, 3 runs (90 to 101 atoms): 22 to 587 s each on 16 vCPUs (AMD EPYC, Intel Xeon).", "r²SCAN+rVV10 single point on a slab in our DFT code, with a search for lower electronic states, 2 runs (90 to 101 atoms): 209 to 382 s each on 16 vCPUs (Intel Xeon).", "optB88-vdW single point on a slab in our DFT code, with a search for lower electronic states, 2 runs (90 to 101 atoms): 99 to 123 s each on 16 vCPUs (Intel Xeon).", "RPBE single point on a slab in our DFT code, with a search for lower electronic states, 2 runs (90 to 101 atoms): 142 to 205 s each on 16 vCPUs (Intel Xeon).", "searches for saddles and their ends with a learned potential, and not DFT (101 atoms): 30 s on one shared H100.", "rev-vdW-DF2 force constants of an adsorbate by finite differences in our DFT code, 2 runs (101 atoms): 673 to 1,347 s each on 16 vCPUs (AMD EPYC, Intel Xeon)."]}